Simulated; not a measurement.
{"formula": "KNbOCl4", "space_group": "C2", "property": "relaxed structure and formation energy", "method": {"name": "r²SCAN+rVV10", "program": "dft", "known_error": "On layered crystals in our tests, it missed measured formation enthalpies by 0.08 eV per atom and volumes by 1.9% on average. Its competing phases and elements may have used any of our builds. Put on one zero, their energies agreed within 0.13 meV per atom in nine of ten, but about one magnetic run in fifty ended in another state."}, "notes": ["A learned potential took the relaxation's first steps, and DFT finished it. No distortion of lower symmetry was looked for, except any that an order of spins or orbitals brings, so the crystal may be unstable against one.", "The hull is built from a list of measured and predicted phases of these elements, in the same method. Most of those were relaxed by a learned potential and then loosely by DFT, which in a few left the potential's cell as it was.", "In our tests the cohesive energies of 22 transition metals missed by 0.4 eV per atom on average, and a compound carries its elements' errors in proportion.", "A label such as Cl1 counts that element's sites, in the structure's order.", "The formation energy is relative to bcc K, bcc Nb, O₂ molecules and Cl₂ molecules.", "The gap of a halide in r²SCAN+rVV10 is typically 25 to 35% too narrow, by our tests."], "values": {"formation_energy_eV_per_atom": -2.108, "energy_above_hull_meV_per_atom": 0, "cohesive_energy_eV_per_atom": 4.36, "band_gap_eV": 2.82, "gap_is_direct": false, "least_direct_gap_eV": 2.83, "density_g_per_cm3": 2.91, "volume_Å3_per_atom": 23.62, "magnetic_order": "none", "dimensions_of_bonding": 2, "is_polar": true, "nearest_neighbours_Å": {"Nb–O": 1.76, "Nb–Cl": 2.39, "K–Cl": 3.16}, "neighbours": {"K": "8 Cl at 3.16 to 3.25 Å and 2 O at 3.57 Å", "Nb": "2 O at 1.76 and 2.24 Å and 4 Cl (2 at 2.39 and 2 at 2.40 Å) [NbO₂Cl₄ octahedron, uneven bonds, angles 83 to 97°]", "O": "2 Nb at 1.76 and 2.24 Å (180° apart) and 2 K at 3.57 Å", "Cl1": "1 Nb at 2.39 Å and 2 K at 3.16 and 3.20 Å", "Cl2": "1 Nb at 2.40 Å and 2 K at 3.22 and 3.25 Å"}, "shortest_distances_of_other_pairs_Å": {"K–Nb": 3.98, "K–K": 4.0, "Nb–Nb": 4.0}, "lowest_mixture_of_other_formulas": [{"formula": "K2Nb3O5Cl7", "space_group": "C2/c", "share_of_atoms": 0.486, "formation_energy_eV_per_atom": -2.356, "structure_is_from": "the Materials Project"}, {"formula": "KNbCl6", "space_group": "C2/c", "share_of_atoms": 0.457, "formation_energy_eV_per_atom": -1.798, "structure_is_by_analogy": true}, {"formula": "KCl", "space_group": "Fm-3m", "share_of_atoms": 0.057, "formation_energy_eV_per_atom": -2.288, "structure_is_from": "the Materials Project"}], "energy_above_that_mixture_meV_per_atom": -11}, "structure": {"cell": {"a": 12.165, "b": 3.996, "c": 7.144, "beta": 107.76}, "sites": [["K", "2a", 0, 0, 0], ["Nb", "2b", 0, 0.5613, 0.5], ["O", "2b", 0, 1.0016, 0.5], ["Cl", "4c", 0.1415, 0.493, 0.3334], ["Cl", "4c", 0.1463, 0.4933, 0.8106]], "relaxed_in": "r²SCAN+rVV10", "before_relaxation": {"source": "a calculated one, made by putting other elements into a structure from the Materials Project or the Crystallography Open Database and relaxing it with the learned potential PET-OMat", "space_group": "C2", "cell": {"a": 13.311, "b": 4.123, "c": 7.321, "beta": 106.7}, "sites": [["K", "2a", 0, 0, 0], ["Nb", "2b", 0, 0.5662, 0.5], ["O", "2b", 0, 0.9991, 0.5], ["Cl", "4c", 0.1297, 0.4914, 0.3317], ["Cl", "4c", 0.134, 0.4943, 0.8001]]}}, "notes_on_the_results": {"notes": ["Through its 2 O and 4 Cl, Nb shares corners with 2 Nb (Nb–O–Nb 180°). That count leaves out K.", "The strongest bonds, judged by their lengths, form layers, and the shortest contact between those is Cl–Cl at 3.58 Å.", "Another structure of this formula, one built by analogy with a form of TlNbOCl₄, in space group Pbca, lies 1 meV per atom above the crystal, which counts as a tie, and its volume is about 11% larger.", "No moments survive from a start with parallel spins.", "The band gap is indirect, from a point near k = (0.74, 0.19, 0.05) to the zone-boundary point k = (1, 0, 0). The least direct gap lies at the zone-boundary point k = (1, 0, 0). Here k is in the reciprocal axes of the conventional cell."]}, "run_times": {"relaxation_and_ground_state": ["r²SCAN+rVV10 single point (7 atoms, 72 k-points, spin-polarised): 13 s on 4 vCPUs (AMD EPYC).", "r²SCAN+rVV10 relaxation (7 atoms, 72 k-points, 8 steps): 18 s on 4 vCPUs (AMD EPYC).", "r²SCAN+rVV10 relaxation (7 atoms, 225 k-points, 2 steps): 8 s on 16 vCPUs (Intel Xeon).", "r²SCAN+rVV10 single point with band energies (7 atoms, 72 k-points, bands at 139 k-points): 9 s on 16 vCPUs (Intel Xeon).", "r²SCAN+rVV10 single point with band energies (7 atoms, 72 k-points, bands at 35 k-points): 10 s on 4 vCPUs (AMD EPYC).", "Together these used 7.3 vCPU-minutes."]}}